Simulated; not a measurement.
{"title": "The resistivity that dilute P adds to Nb", "method": "Plane-wave PAW DFT in our DFT code, at 570 eV with a Fermi–Dirac smearing of 0.1 eV. In a small cell of 64 sites, r²SCAN relaxed each defect from one or more shaken starts with no symmetry, and the lowest end was searched for lower electronic and magnetic states in each functional but LAK, which is run without spin, and only where r²SCAN finds no moment. A moment that gains under 0.01 eV is dropped. That form, and up to two within 0.2 eV of it, were then relaxed with their symmetry held in a large cell of 216 sites at the crystal's own lattice, which chose between them. The resistivity is that of a lone defect in the infinite metal, to all orders in the large cell's self-consistent potential (on 3×3×3 k-points), and is averaged over its equivalent sites and orientations. One at.% is one defect for each 100 of the crystal's atoms. PBEsol, RPBE and LAK take the same structure, scaled to their own volume of the crystal. It's the cold, dilute limit, with no phonons, clusters or Kondo effect, and with no spin–orbit coupling unless that is named.", "our tests": "In our r²SCAN tests on about ten symmetric defects in six good metals, a denser mesh or a smearing of 0.04 eV changed the resistivity by at most 2%, and a cell of half the size by at most 4% (or 5% for one very weak scatterer). On 28 impurities' places, about twice as many fresh starts of the same kinds found nothing lower by more than about 0.01 eV, but other kinds of start often did. The functionals' spread is no bound on the error. Every guest between the sites also had a separate search, which began with it in a host atom's place. That found a lower form for about one in twelve, all in compounds, and their records give that form or tell of it. About half of all the guests between the sites also had a wider search in VASP, which led to a form lower than ours for about 4% of them, so some of the rest probably have one too. Where H, B, C, N, O, F, P, S, Cl or Ar stands for a host atom, it was also searched from farther off that site. That found a lower form or pair at about one site in five, as their records say. Other guests had that search only in a few roomy hosts. About 600 of the searched sites also had a wider search in VASP, which led to a still lower form or pair at about 4% of them, so some of the rest probably have one too.", "lab check": "This method passed its lab check on elemental metals. The main method differed from the measured residual resistivities of 67 solutes and vacancies, in 12 elemental metals, by 30% on average, where our limit for passing is 35%. The 6 vacancies were off by a factor of 1.6 on average (5 too high), and the 12 solutes in cobalt by a factor of 1.6 on average (11 too low). The worst was a magnetic solute, too low by a factor of 4.9 in r²SCAN, but within a quarter in three other functionals. The main method differed from 6 less certain values, among them Ru's only two, by a factor of 2.3 on average. We found no measurement for Rh, Ir or a compound.", "host": {"formula": "Nb", "structure": "bcc", "space group": "Im-3m (229)", "a, b and c in r²SCAN, Å": [3.304, 3.304, 3.304]}, "defects": [{"defect": "P between the sites", "the added resistivity in the dilute limit, in µΩ·cm per at.%, as a mean over directions": {"r²SCAN": 8.76, "PBEsol": 8.18, "RPBE": 8.59, "LAK": 9.73}, "the methods' range, as % of their mean": 18, "that resistivity from the small cell, in r²SCAN": {"relaxed": 8.51}, "the relaxed defect, in r²SCAN": {"nearest atoms' distances from it, Å (and those of their sites in the perfect crystal)": ["2 Nb at 2.30 (1.65)", "4 Nb at 2.42 (2.34)"], "largest move of a host atom, Å": 0.64, "swelling of the crystal at a fixed number of sites, Å³, from the stress": 20.6, "Bader charge, e": -1.64}, "search": {"starts": 4, "of which ended in this form": 4}}, {"defect": "P on the Nb site", "the added resistivity in the dilute limit, in µΩ·cm per at.%, as a mean over directions": {"r²SCAN": 5.1, "PBEsol": 4.89, "RPBE": 5.12, "LAK": 5.49}, "the methods' range, as % of their mean": 12, "that resistivity from the small cell, in r²SCAN": {"relaxed": 5.09, "with the host's atoms left on their sites": 4.99}, "the relaxed defect, in r²SCAN": {"nearest atoms' distances from it, Å (and those of their sites in the perfect crystal)": ["8 Nb at 2.82 (2.86)", "6 Nb at 3.27 (3.30)"], "largest move of a host atom, Å": 0.04, "swelling of the crystal at a fixed number of sites, Å³, from the stress": -7.7, "Bader charge, e": -1.41}, "search": {"starts": 2, "of which ended in this form": 2}}], "where it sits": {"about": "Each place's energy over the lowest one's, in eV, with any host atom that it replaces returned to the crystal. Vibrations are left out, and this doesn't say how much dissolves.", "between the sites": {"r²SCAN": 0.75, "PBEsol": 1.12, "RPBE": 0.72}, "on the Nb site": {"r²SCAN": 0.0, "PBEsol": 0.0, "RPBE": 0.0}}, "series": ["The resistivity of P between the sites in conductors for wiring", "The resistivity of foreign atoms between the sites of Nb", "The resistivity of P in place of an atom in conductors for wiring", "The resistivity of foreign atoms on the Nb site of Nb"], "structures, in r²SCAN": {"crystal": {"primitive vectors, Å": [[-1.6522, 1.6522, 1.6522], [1.6522, -1.6522, 1.6522], [1.6522, 1.6522, -1.6522]], "atoms, Å": ["Nb 0 0 0"], "supercell, in primitive vectors": [[6, 0, 0], [0, 6, 0], [0, 0, 6]]}, "P between the sites": {"place in the crystal, Å": [1.652, 0.0, 0.0], "nearest atoms, from there": ["P 0 0 0", "Nb -2.296 0 0", "Nb 2.296 0 0", "Nb 0 1.712 -1.712", "Nb 0 -1.712 1.712", "Nb 0 1.712 1.712", "Nb 0 -1.712 -1.712", "Nb -1.674 3.312 0", "Nb -1.674 0 3.312", "Nb 1.674 3.312 0", "Nb 1.674 0 3.312", "Nb 1.674 0 -3.312", "Nb -1.674 -3.312 0", "Nb 1.674 -3.312 0", "Nb -1.674 0 -3.312", "Nb -3.435 -1.727 1.727", "Nb 3.435 1.727 -1.727", "Nb 3.435 -1.727 1.727", "Nb -3.435 1.727 -1.727", "Nb -3.435 1.727 1.727", "Nb 3.435 1.727 1.727", "Nb 3.435 -1.727 -1.727", "Nb -3.435 -1.727 -1.727"]}, "P on the Nb site": {"place in the crystal, Å": [0.0, 0.0, 0.0], "nearest atoms, from there": ["P 0 0 0", "Nb 1.627 1.627 -1.627", "Nb -1.627 -1.627 1.627", "Nb 1.627 -1.627 1.627", "Nb -1.627 1.627 -1.627", "Nb -1.627 1.627 1.627", "Nb 1.627 1.627 1.627", "Nb 1.627 -1.627 -1.627", "Nb -1.627 -1.627 -1.627", "Nb 3.273 0 0", "Nb -3.273 0 0", "Nb 0 3.273 0", "Nb 0 0 3.273", "Nb 0 -3.273 0", "Nb 0 0 -3.273", "Nb 0 -3.294 3.294", "Nb 0 3.294 -3.294", "Nb -3.294 0 3.294", "Nb 3.294 3.294 0", "Nb 3.294 0 3.294", "Nb -3.294 3.294 0", "Nb 0 3.294 3.294", "Nb 0 -3.294 -3.294", "Nb 3.294 0 -3.294", "Nb 3.294 -3.294 0", "Nb -3.294 0 -3.294", "Nb -3.294 -3.294 0"]}}, "run_times": ["r²SCAN relaxation of the perfect crystal in our DFT code (1 atoms): 4 s on 8 vCPUs (AMD EPYC).", "r²SCAN relaxations from several starts, without symmetry, in our DFT code, 2 runs (64 to 65 atoms): 1,320 to 1,360 s each on 16 vCPUs (AMD EPYC 9755, Intel Xeon).", "r²SCAN search for lower electronic states in our DFT code, 2 runs (64 to 65 atoms): 821 to 2,686 s each on 16 vCPUs (Intel Xeon, Intel Xeon 6975P-C).", "PBEsol stresses of the perfect crystal, for its volume, in our DFT code (1 atoms): 7 s on 8 vCPUs (AMD EPYC).", "PBEsol search for lower electronic states in our DFT code, 2 runs (64 to 65 atoms): 480 to 666 s each on 16 vCPUs (Intel Xeon).", "RPBE stresses of the perfect crystal, for its volume, in our DFT code (1 atoms): 7 s on 8 vCPUs (AMD EPYC).", "RPBE search for lower electronic states in our DFT code, 2 runs (64 to 65 atoms): 197 to 607 s each on 16 vCPUs (Intel Xeon, Intel Xeon 6975P-C).", "r²SCAN relaxation in our DFT code, 2 runs (216 to 217 atoms): 375 to 562 s each on 16 vCPUs (AMD EPYC 9755, Intel Xeon Platinum 8488C).", "r²SCAN residual resistivity in our DFT code, 5 runs (64 to 217 atoms): 56 to 538 s each on 16 vCPUs (AMD EPYC, AMD EPYC 9R45).", "PBEsol residual resistivity in our DFT code, 2 runs (216 to 217 atoms): 557 to 925 s each on 16 vCPUs (AMD EPYC 9755, Intel Xeon 6975P-C).", "RPBE residual resistivity in our DFT code, 2 runs (216 to 217 atoms): 932 to 1,018 s each on 16 vCPUs (Intel Xeon Platinum 8488C).", "LAK stresses of the perfect crystal, for its volume, in our DFT code (1 atoms): 10 s on 8 vCPUs (AMD EPYC).", "LAK residual resistivity in our DFT code, 2 runs (216 to 217 atoms): 703 to 1,067 s each on 16 vCPUs (Intel Xeon 6975P-C).", "r²SCAN single point on the perfect supercell in our DFT code, 2 runs (64 to 216 atoms): 40 to 46 s each on 16 vCPUs (AMD EPYC, Intel Xeon).", "PBEsol single point on the perfect supercell in our DFT code (216 atoms): 44 s on 16 vCPUs (AMD EPYC).", "RPBE single point on the perfect supercell in our DFT code (216 atoms): 43 s on 16 vCPUs (AMD EPYC).", "r²SCAN stresses of the perfect crystal, for its volume, in our DFT code (1 atoms): 8 s on 8 vCPUs (AMD EPYC)."]}